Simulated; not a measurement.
{"formula": "NaAgPuSe3", "space_group": "Cmcm", "property": "relaxed structure and formation energy", "method": {"name": "r²SCAN+rVV10", "program": "dft", "known_error": "On compounds of Pa to Cm in our tests, with or without rVV10, it missed over 50 measured formation enthalpies by 0.07 to 0.08 eV per atom and 147 volumes by 2.2% on average."}, "notes": ["A learned potential took the relaxation's first steps, and DFT finished it. No distortion of lower symmetry was looked for, except any that an order of spins or orbitals brings, so the crystal may be unstable against one.", "The values with spin–orbit coupling rest on a further run, with no atom moved and the spins started along c. All the others leave it out. With Pa to Cm we haven't tested the coupling's effect on the formation energy against measurement, and it can differ much between functionals and between programs.", "The hull is built from a list of measured and predicted phases of these elements, in the same method. Most of those were relaxed by a learned potential and then loosely by DFT, which in a few left the potential's cell as it was.", "In our tests the cohesive energies of 22 transition metals missed by 0.4 eV per atom on average, and a compound carries its elements' errors in proportion.", "In our tests the cohesive energies of Th to Cm missed by up to 1 eV per atom.", "The density takes Pu's mass number as 244.", "A label such as Se1 counts that element's sites, in the structure's order.", "The formation energy is relative to bcc Na, fcc Ag, distorted δ-Pu (not its usual form, antiferromagnetic in r²SCAN+rVV10, unlike the real metal) and trigonal Se.", "Our list of phases has no other structure of this formula, so none was compared.", "A partly filled 5f shell has several states in r²SCAN, and a calculation can end in one that is up to 0.1 eV per atom above the lowest, with another gap and another ranking of the magnetic orders.", "The moments on plutonium are the spins alone, without the orbital moment, which opposes the spin and is usually as large or larger. The real moments on plutonium, and their order, may be quite different, or they may vanish. With five 5f electrons plutonium's real moment is about 1 μB at most, and with six it is zero, so a larger spin here doesn't mean a larger real moment.", "Plutonium has no stable isotope, so this crystal is radioactive.", "r²SCAN+rVV10 can choose the wrong magnetic order, or give one to a crystal that really has none."], "caution": "Some of these results are doubtful; see the notes after them.", "structure": {"cell": {"a": 4.173, "b": 13.334, "c": 10.767}, "sites": [["Na", "4c", 0, 0.249, 0.25], ["Ag", "4c", 0, 0.5371, 0.25], ["Pu", "4a", 0, 0, 0], ["Se", "4c", 0, 0.9159, 0.25], ["Se", "8f", 0, 0.361, 0.5484]], "relaxed_in": "r²SCAN+rVV10", "before_relaxation": {"source": "a calculated one from the Open Quantum Materials Database", "space_group": "Cmcm", "cell": {"a": 4.19, "b": 13.561, "c": 10.743}, "sites": [["Na", "4c", 0, 0.2439, 0.25], ["Ag", "4c", 0, 0.5308, 0.25], ["Pu", "4a", 0, 0, 0], ["Se", "4c", 0, 0.9122, 0.25], ["Se", "8f", 0, 0.3633, 0.5495]]}}, "values": {"formation_energy_eV_per_atom": -1.182, "energy_above_hull_meV_per_atom": 35, "cohesive_energy_eV_per_atom": 3.87, "band_gap_eV": 0.19, "gap_is_direct": false, "least_direct_gap_eV": 0.38, "density_g_per_cm3": 6.78, "volume_Å3_per_atom": 24.96, "magnetic_order": "antiferromagnetic", "kind_of_order_is_decided_in_this_method": true, "net_moment_μB_per_formula_unit": 0.0, "formation_energy_with_spin_orbit_eV_per_atom": -1.189, "band_gap_with_spin_orbit_eV": 0.13, "dimensions_of_bonding": 3, "is_polar": false, "nearest_neighbours_Å": {"Ag–Se": 2.56, "Pu–Se": 2.84, "Na–Se": 3.05}, "neighbours": {"Na": "8 Se (2 at 3.05, 4 at 3.35 and 2 at 3.54 Å) and 2 Ag at 3.51 Å", "Ag": "4 Se (2 at 2.56 and 2 at 2.64 Å) [AgSe₄ tetrahedron, angles 104 to 116°]", "Pu": "6 Se (4 at 2.84 and 2 at 2.92 Å) [PuSe₆ octahedron, angles 85 to 95°]", "Se1": "2 Ag at 2.64 Å (104° apart), 2 Pu at 2.92 Å and 2 Na at 3.05 Å", "Se2": "1 Ag at 2.56 Å, 2 Pu at 2.84 Å and 3 Na (2 at 3.35 and 1 at 3.54 Å)"}, "shortest_distances_of_other_pairs_Å": {"Ag–Pu": 3.44}, "lowest_mixture_of_other_formulas": [{"formula": "Na2PuSe3", "space_group": "C2/m", "share_of_atoms": 0.333, "formation_energy_eV_per_atom": -1.537, "structure_is_from": "Alexandria"}, {"formula": "Ag2Se", "space_group": "P2_12_12_1", "share_of_atoms": 0.25, "formation_energy_eV_per_atom": -0.125, "structure_is_from": "the Materials Project"}, {"formula": "NaPuSe2", "space_group": "R-3m", "share_of_atoms": 0.222, "formation_energy_eV_per_atom": -1.763, "structure_is_by_analogy": true}, {"formula": "Pu2Se5", "space_group": "P4_2/nmc", "share_of_atoms": 0.194, "formation_energy_eV_per_atom": -1.448, "structure_is_by_analogy": true}], "energy_above_that_mixture_meV_per_atom": 35}, "notes_on_the_results": {"notes": ["Through its 8 Se, Na shares faces with 2 Na, edges with 4 Na, 3 Ag and 6 Pu, and corners with 4 Ag and 4 Pu. Through its 4 Se, Ag shares edges with 3 Na and 4 Pu, and corners with 4 Na and 2 Ag (Ag–Se–Ag 104°). Through its 6 Se, Pu shares edges with 6 Na, 4 Ag and 2 Pu, and corners with 4 Na and 2 Pu (Pu–Se–Pu 135°).", "Its gap is called direct or indirect in the zone of the magnetic cell, which is twice as large as the crystal's primitive cell and folds its bands. r²SCAN puts the filled 5f levels of plutonium too high and the empty ones too low, so the real gap may be much wider than r²SCAN's.", "Spin–orbit coupling changes the gap by at most a third, and on average narrows the direct gaps by under a third of the least one, so the bands are taken not to be inverted by it. Its band edges weren't searched for again with spin–orbit coupling, so its gap with that may be too wide."]}, "run_times": {"relaxation_and_ground_state": ["The learned potential PET-OMat, first guess at the structure, which DFT may not use (12 atoms): 13 s on 4 vCPUs (AMD EPYC).", "r²SCAN+rVV10 single point, 4 runs (12 atoms, 48 k-points, spin-polarised): from 35 s (light settings) to 3.0 min on 4 vCPUs, summing to 7.5 min.", "r²SCAN+rVV10 single point, 12 runs (spin-polarised): from 20 s (24 atoms, 24 k-points, light settings) to 2.3 min (24 atoms, 72 k-points) on 16 vCPUs, summing to 12 min.", "r²SCAN+rVV10 relaxation (12 atoms, 80 k-points, spin-polarised, 11 steps): 2.2 min on 16 vCPUs (AMD EPYC).", "r²SCAN+rVV10 single point with band energies, 3 runs (24 atoms, spin-polarised): from 68 s (72 k-points, bands at 64 k-points) to 2.0 min (72 k-points, bands at 29 k-points) on 16 vCPUs, summing to 4.9 min.", "r²SCAN+rVV10+SOC single point with band energies (24 atoms, 20 k-points, bands at 12 k-points): 6.2 min on 16 vCPUs (AMD EPYC).", "Together these used 7.2 vCPU-hours."]}}